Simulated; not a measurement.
{"formula": "Sr3Ag6Sb5", "space_group": "Pmmn", "property": "orbital make-up of the electronic states", "method": {"name": "r²SCAN+rVV10, with Löwdin's projections of the states", "program": "our DFT code", "known_error": "In our tests on 61 crystals, our DFT code and VASP agreed within 0.05 eV on a centre and 1 point on a share nine times in ten, but another choice of orbitals often changes a share by 10 to 60% of itself, and typically moves a centre by 0.1 eV, or by 0.3 for an early metal's d and 0.7 for a metal's p."}, "notes": ["Our DFT code projects the states on free atoms' orbitals, made orthogonal by Löwdin's method, and our own script averages over energy, so counts and shares are approximate.", "A shell's centre is the mean energy of the middle 80% of its filled states, over all its element's atoms, and its marks are the means around their 10% and 90% points. Its count includes its share of the bonds, so a formally empty shell has one too.", "Energies are from the Fermi level, and states are counted down to −12 eV, or −17 for Sb 5s and Sb 5p. A shell may have gaps between its marks, so its centre is a mean and needn't be a level. Weight in a distant band can pull a mark far out, and the centre too.", "Densities of states are of both spins, and are converged to about 5%, except beside narrow peaks and in dips. Those at the Fermi level are averaged over about 0.1 eV, so beside a steep edge they take in its tail.", "The rest of the states lies in shells that aren't named, such as most elements' outer s, or in no orbital, as between the atoms. Most metals' empty p shells aren't projected on, so their neighbours' counts and shares take in part of that weight.", "The empty d shell of Sr is projected on for the shares, and not for the counts.", "The d shell of Sr is wide enough to take in part of the neighbours' states, so its weight at the Fermi level can be too high.", "These states are calculated without spin–orbit coupling, which would split Sb 5p."], "values": {"filled_shells": {"Ag 4d": {"electrons_per_atom": 9.8, "centre_eV": -4.99, "lower_mark_eV": -5.8, "upper_mark_eV": -3.8}, "Sb 5s": {"electrons_per_atom": 1.8, "centre_eV": -9.39, "lower_mark_eV": -10.3, "upper_mark_eV": -4.3}, "Sb 5p": {"electrons_per_atom": 4.2, "centre_eV": -2.56, "lower_mark_eV": -5.5, "upper_mark_eV": -0.6}}, "states_at_the_fermi_level_per_eV_per_atom": 0.3, "mean_states_per_eV_per_atom_in_ranges_from_the_fermi_level": {"−1.5 to 0 eV": 0.45, "−0.3 to 0 eV": 0.32, "0 to 0.3 eV": 0.29, "0 to 1.5 eV": 0.21}, "shares_at_the_fermi_level_percent": {"Sb 5p": 65, "Sr 4d": 13, "Ag 4d": 11, "Sb 5s": 3, "the rest": 8}, "states_at_the_fermi_level_per_eV_per_atom_of_its_element": {"Sr 4d": 0.19, "Ag 4d": 0.077, "Sb 5s": 0.022, "Sb 5p": 0.55}}, "structure": {"origin_choice": 2, "cell": {"a": 4.547, "b": 13.702, "c": 11.287}, "sites": [["Sr", "2a", 0.25, 0.25, 0.2438], ["Sr", "4e", 0.25, 0.5782, 0.2486], ["Ag", "2b", 0.25, 0.75, 0.0122], ["Ag", "2b", 0.25, 0.75, 0.4848], ["Ag", "4e", 0.25, 0.0924, 0.9928], ["Ag", "4e", 0.25, 0.5747, 0.6185], ["Sb", "2a", 0.25, 0.25, 0.8325], ["Sb", "4e", 0.25, 0.1185, 0.5196], ["Sb", "4e", 0.25, 0.585, 0.8595]], "relaxed_in": "r²SCAN+rVV10", "starting_structure": "a calculated one from the Alexandria database"}, "ground_state": {"method": "r²SCAN+rVV10", "program": "our DFT code", "energy_above_hull_meV_per_atom": 31, "magnetic_order": "none"}, "notes_on_the_results": {"notes": ["Within 1.5 eV of the Fermi level the density of states, per eV and atom and averaged over about 0.1 eV, is highest (0.55) at −1.20 eV. Within 1.5 eV of the Fermi level it is lowest (0.11) at +0.65 eV."]}, "run_times": {"this_property": ["Our DFT code, r²SCAN+rVV10 single point with density of states, 2 runs (28 atoms, 96 k-points, 450-point k-mesh for the density of states): 1.7 to 6.8 min each on 16 vCPUs.", "Of these, the runs added for the analysis of the shells (methods run: r²SCAN+rVV10) used 27 vCPU-minutes.", "Of these, the runs added for the analysis of the Fermi level (methods run: r²SCAN+rVV10) used 1.8 vCPU-hours.", "A calculation may also rest on runs that weren't added for it."]}}